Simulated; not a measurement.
{"formula": "ScMgAgAu", "space_group": "F-43m", "property": "plasma frequency and Fermi velocity", "method": {"name": "r²SCAN", "program": "The DFT code and BoltzTraP2 26.3.1", "known_error": "In our tests on 28 metals, its plasma frequencies missed the measured ones by 13% in the median and were mostly too high, most of all in the magnets Fe and FeSn, at 1.7 and 2.6 times the measured."}, "notes": ["BoltzTraP2 interpolated the bands from 256 irreducible k-points. The sums over the Fermi surface are at 300 K, without spin–orbit coupling. The plasma frequency is Drude's, unscreened. All electrons are taken to have one mean free path λ, which isn't calculated. Correlations that make electrons heavier are left out."], "structure": {"cell": {"a": 6.668}, "sites": [["Sc", "4a", 0, 0, 0], ["Mg", "4b", 0.5, 0.5, 0.5], ["Ag", "4c", 0.25, 0.25, 0.25], ["Au", "4d", 0.75, 0.75, 0.75]], "relaxed_in": "r²SCAN", "starting_structure": "a calculated one from the Open Quantum Materials Database"}, "values": {"plasma_frequency_eV": 5.82, "rms_fermi_velocity_1e5_m_per_s": 6.78, "resistivity_times_mean_free_path_1e-16_ohm_m2": 10.2}, "ground_state": {"method": "r²SCAN", "program": "dft", "energy_above_hull_meV_per_atom": 0, "magnetic_order": "none"}, "notes_on_the_results": {"notes": ["On their own k-mesh, these sums have 0.52 states per eV and atom at the Fermi level."]}, "run_times": {"this_property": ["r²SCAN single point with band energies, 5 runs (4 atoms, 9×9×9 k-mesh): from 9 s (bands at 45 k-points) to 31 s (bands at 320 k-points) on 4 vCPUs (AMD EPYC), summing to 86 s.", "BoltzTraP2, band interpolation and Boltzmann transport, 3 runs (4 atoms, 4 bands): from 9 s (45 irreducible k-points) to 9 s (256 irreducible k-points) on 4 vCPUs (Intel Xeon), summing to 27 s.", "Together these used 7.5 vCPU-minutes."]}}